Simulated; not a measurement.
{"formula": "FeAuZn6", "space_group": "P4/mmm", "property": "orbital make-up of the electronic states", "method": {"name": "r²SCAN, with Löwdin's projections of the states", "program": "our DFT code", "known_error": "In our tests on 61 crystals, our DFT code and VASP agreed within 0.05 eV on a centre and 1 point on a share nine times in ten, but another choice of orbitals often changes a share by 10 to 60% of itself, and typically moves a centre by 0.1 eV, or by 0.3 for an early metal's d and 0.7 for a metal's p."}, "notes": ["Our DFT code projects the states on free atoms' orbitals, made orthogonal by Löwdin's method, and our own script averages over energy, so counts and shares are approximate.", "A shell's centre is the mean energy of the middle 80% of its filled states, over all its element's atoms, and its marks are the means around their 10% and 90% points. Its count includes its share of the bonds, so a formally empty shell has one too.", "In our tests against measurement (in arXiv:1505.05245 and arXiv:2007.11150), r²SCAN put the d states of Zn and Cd 1.6 to 3.2 eV too high.", "Energies are from the Fermi level, and states are counted down to −12 eV, or −17 for Zn 3d. A shell may have gaps between its marks, so its centre is a mean and needn't be a level. Weight in a distant band can pull a mark far out, and the centre too.", "Densities of states are of both spins, and are converged to about 5%, except beside narrow peaks and in dips. Those at the Fermi level are averaged over about 0.1 eV, so beside a steep edge they take in its tail.", "These states are calculated without spin–orbit coupling, which would split Au 5d.", "The remaining notes are on the crystal's structure and ground state.", "r²SCAN puts the magnetic metals Cr, Fe and Co too low in energy beside many of their compounds, so one that has been made can seem unstable, most of all where that element is among its competing phases.", "r²SCAN can give a metal moments that are too large, or that the real one lacks, and can choose the wrong order."], "caution": "Some of these results are doubtful; see the notes after them.", "structure": {"cell": {"a": 3.874, "c": 7.466}, "sites": [["Fe", "1a", 0, 0, 0], ["Au", "1b", 0, 0, 0.5], ["Zn", "1c", 0.5, 0.5, 0], ["Zn", "1d", 0.5, 0.5, 0.5], ["Zn", "4i", 0, 0.5, 0.2385]], "relaxed_in": "r²SCAN", "starting_structure": "a guess, made by putting other elements into a known structure and scaling its cell"}, "values": {"filled_shells": {"Fe 3d": {"electrons_per_atom": 7.0, "centre_eV": -2.63, "lower_mark_eV": -4.3, "upper_mark_eV": -0.8}, "Au 5d": {"electrons_per_atom": 9.8, "centre_eV": -5.66, "lower_mark_eV": -7.8, "upper_mark_eV": -4.3}, "Zn 3d": {"electrons_per_atom": 10.0, "centre_eV": -7.99, "lower_mark_eV": -8.6, "upper_mark_eV": -7.3}}, "states_at_the_fermi_level_per_eV_per_atom": 0.37, "mean_states_per_eV_per_atom_in_ranges_from_the_fermi_level": {"−1.5 to 0 eV": 0.37, "−0.3 to 0 eV": 0.32, "0 to 0.3 eV": 0.36, "0 to 1.5 eV": 0.38}, "shares_at_the_fermi_level_percent": {"Fe 3d": 34, "Au 5d": 3, "Zn 3d": 2, "the rest": 62}, "states_at_the_fermi_level_per_eV_per_atom_of_its_element": {"Fe 3d": 1.0, "Au 5d": 0.092, "Zn 3d": 0.009}}, "ground_state": {"method": "r²SCAN", "program": "our DFT code", "energy_above_hull_meV_per_atom": 46, "magnetic_order": "antiferromagnetic"}, "notes_on_the_results": {"notes": ["Within 1.5 eV of the Fermi level the density of states, per eV and atom and averaged over about 0.1 eV, is highest (0.71) at +1.30 eV. Within 1.5 eV of the Fermi level it is lowest (0.18) at +0.65 eV.", "The rest of the states lies in shells that aren't named, such as most elements' outer s, or in no orbital, as between the atoms. At the Fermi level it is so large that the named shells are a poor description. Most metals' empty p shells aren't projected on, so their neighbours' counts and shares take in part of that weight."]}, "run_times": {"this_property": ["Our DFT code, r²SCAN single point with density of states (16 atoms, 243 k-points, 1,445-point k-mesh for the density of states, spin-polarised): 36 s on 16 vCPUs (AMD EPYC)."]}}